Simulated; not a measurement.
{"formula": "MoO3", "space_group": "Pnma", "property": "relaxed structure and ground state", "method": {"name": "LDA", "program": "dft", "in_general": "The crystal is relaxed with density functional theory in a plane-wave PAW code, using LDA, the local density approximation, with spin. DFT starts from a learned potential's guess (PET-MAD or PET-OMat) where that lies near the starting structure, and from the starting structure too where the guess goes far. A few collinear magnetic orders are tried wherever a moment survives, and the relaxation keeps the starting symmetry unless such an order lowers it. All this is at 0 K, for perfectly ordered crystals, without zero-point energy, spin–orbit coupling, a Hubbard U or long-range dispersion forces.", "caveats": ["Its PAW files were made for PBE, and in tests two programs' LDA formation energies typically differed by 0.01 eV per atom, and by 0.02 in oxides."]}, "values": {"volume_Å3_per_atom": 11.98, "density_g_per_cm3": 4.99, "formation_energy_eV_per_atom": -2.182, "band_gap_eV": 1.52, "least_direct_gap_eV": 2.42, "magnetic_order": "none"}, "structure": {"cell": {"a": 13.693, "b": 3.667, "c": 3.819}, "sites": [["Mo", "4c", 0.1043, 0.25, 0.0641], ["O", "4c", 0.0871, 0.25, 0.5207], ["O", "4c", 0.2258, 0.25, 0.0282], ["O", "4c", 0.4339, 0.25, 0.498]], "relaxed_in": "LDA", "starting_structure": "a measured one from the Crystallography Open Database", "before_relaxation": {"space_group": "Pnma", "cell": {"a": 13.86, "b": 3.697, "c": 3.962}, "sites": [["Mo", "4c", 0.1013, 0.25, 0.085], ["O", "4c", 0.0881, 0.25, 0.5211], ["O", "4c", 0.2212, 0.25, 0.0348], ["O", "4c", 0.4361, 0.25, 0.5019]]}}, "measured": ["Measured at an unlisted temperature: a = 13.860 Å, b = 3.697 Å and c = 3.962 Å (Sitepu, Powder Diffraction, 2009; COD 9014987). The relaxed volume is 5.5% smaller. In the measured cell, the relaxed fractional coordinates put every atom within 0.10 Å of its measured place."], "notes_on_the_results": {"notes": ["Relaxed MoO₃: space group Pnma, 16 atoms in the primitive cell, 11.98 Å³ per atom, 4.99 g/cm³", "Neighbours: Mo has 6 O (5 at 1.67 to 2.09 and 1 at 2.35 Å) [MoO₆ octahedron, uneven bonds, angles 74 to 105°]. O1 has 2 Mo at 1.76 and 2.09 Å (166° apart). O2 has 1 Mo at 1.67 Å. O3 has 3 Mo (2 at 1.92 and 1 at 2.35 Å, the nearest two 145° apart). The shortest Mo–Mo distance is 3.43 Å.", "The strongest bonds, judged by their lengths, form layers, and the shortest contact between those is O–O at 2.73 Å.", "Formation energy: −2.182 eV per atom, from bcc Mo (space group Im-3m) and O₂ molecules.", "Magnetism: no moments survive from a start with parallel spins.", "Band gap (LDA): 1.52 eV, indirect, from the zone-boundary point k = (0, 0.5, 0.5) to Γ. The least direct gap is 2.42 eV, at Γ. Here k is in the reciprocal axes of the conventional cell."]}, "run_times": {"this_calculation": ["LDA single point (16 atoms, 50 k-points, spin-polarised): 8 s on 4 vCPUs (AMD EPYC).", "LDA relaxation (16 atoms, 50 k-points, 15 steps): 39 s on 4 vCPUs (AMD EPYC).", "LDA relaxation (16 atoms, 196 k-points, 2 steps): 5 s on 16 vCPUs (AMD EPYC).", "LDA single point with band energies, 2 runs (16 atoms, 50 k-points): 3 s (bands at 8 k-points) and 12 s (bands at 67 k-points) on 4 vCPUs (AMD EPYC).", "Together these used 5.5 vCPU-minutes."]}}